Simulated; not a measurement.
{"reaction": "Te(OiPr)2 → TeH(OiPr) + Me2CO", "what": "β-Hydride elimination from OiPr in diisopropoxotellurium, in the gas", "ligands": {"OiPr": "isopropoxo"}, "about": "Each species is calculated as one uncharged molecule in vacuum, in its lowest form found, whatever its form in a real solid, liquid or vapour. Molecules are chosen to fill series, and some have never been made.", "series": ["β-Hydride elimination from OiPr in M(OiPr)2, in the gas", "β-Hydride elimination from X in TeX2, in the gas"], "method": {"program": "The DFT code, in Gaussian basis sets, with all electrons and scalar relativity (X2C).", "structures": "Shapes, conformers and spins were searched with the learned potential OrbMol-v2. The lowest few of each spin were then relaxed in PBE0-D3(BJ), which also gave the harmonic vibrations. That used x2c-TZVPPall on C and H, and the energies' basis on other atoms.", "energies": "Single points on those structures, each with a search for lower electronic states, in x2c-TZVPPall (quadruple zeta from K on) with added diffuse functions, and with no counterpoise correction. Open shells are unrestricted, and so is a singlet where that lowers it. Each species has the spin that is lowest in ωB97M-V, which is the main method. ωB97M(2) is a double hybrid.", "CCSD(T)": "On restricted Hartree–Fock orbitals, in x2c-TZVPPall, plus MP2's change on going to x2c-QZVPPall with added diffuse functions. Hf to Hg instead have cc-pwCVTZ-PP and cc-pwCVQZ-PP, with core potentials. The valence is correlated, with any shells just under it, and the rest is frozen. It isn't extrapolated to a complete basis.", "thermal_terms": "An ideal gas at 1 bar, of rigid rotors with PBE0-D3(BJ)'s unscaled harmonic vibrations. The entropy of modes under about 100 cm⁻¹ is damped by Grimme's formula. Only one conformer counts, so entropies and free energies of floppy molecules are rough. All the methods share these terms, and the spin–orbit shift.", "charges_and_bond_orders": "Intrinsic charges and spin populations come from the DFT code's own form of intrinsic atomic orbitals, and bond orders are Wiberg–Mayer indices in similar orbitals.", "spin_orbit_coupling": "Its shift is that of self-consistent two-component PBE0, in a triple-zeta basis with spin–orbit core potentials on heavy atoms. A light degenerate radical has its first-order lowering instead, and a free F, Cl or Br atom has its hydride's shift plus that lowering (an atom's from the DFT code's built-in PBE atom)."}, "check_against_measurements": "This kind of step is unchecked, as the check had no such case. On 16 measured enthalpies of reductive elimination (of H2, CH4, SiH4 or a halogen, mostly from groups 13 and 14), ωB97M-V is off by a mean of 11 kJ/mol (3.7%), and passes the marks that were set beforehand.", "check_of_the_search": "Of 139 random reactions that were searched again, with 2.5 times the effort and other random starts, 0 of 263 species and 2 of 32 saddles came out over 4 kJ/mol lower. The largest fall in a barrier was 41 kJ/mol (13%). The reaction enthalpies moved by a mean of 0.1 kJ/mol (0.04%). That leaves out 1 whose repeat hadn't ended.", "products_less_reactants": {"enthalpy_at_298_K_kJ_per_mol": {"ωB97M-V": 35.6, "PBE0-D3(BJ)": 37.4, "r²SCAN-D4": 37.6, "ωB97M(2)": 41.3, "CCSD(T)": 38.7}, "agreement": "The 5 values agree on its sign. They span 6 kJ/mol, or 16% of ωB97M-V's.", "its_parts_kJ_per_mol": {"ωB97M-V electronic energy": 53.3, "spin–orbit shift": 0.7, "PBE0-D3(BJ) zero-point energy": -21.2, "heating to 298 K": 2.7}, "PBE0-D3(BJ)_entropy_at_298_K_J_per_mol_K": 198, "ωB97M-V_Gibbs_energy_at_1_bar_kJ_per_mol": {"298 K": -24, "500 K": -65, "700 K": -106}, "D3(BJ)_dispersion's_part_of_PBE0's_value_kJ_per_mol": 14.1}, "barrier": {"path": "One step, in the reactant's spin, in which a hydrogen moves from the ligand's β carbon to the centre, through a four-membered ring. No other mechanism was searched, and one may be faster.", "search": "It's the lowest found in 32 tries with the learned potential OrbMol-v2, refined in PBE0-D3(BJ). Only the potential's own saddle, which lies close by, was followed downhill to both sides.", "check_against_measurements": "This reaction counts as unchecked, as the check had too few cases like it. A check on 9 measured activation energies (of β-hydride elimination from alkyls of B, Al and Ga, and of the decay of SiH4, Si2H6 and GeH4) missed its marks, as only 5 gave a saddle in PBE0. With ωB97M-V added for such saddles, 9 of the same cases give one, and ωB97M-V is off by a mean of 10 kJ/mol (6.3%), and most on Si2H6, whose saddle lies under its products. Its changes between like molecules are 83% off, and too few are clear for a verdict.", "from_the_separate_reactants_to_the_saddle_without_tunnelling": {"enthalpy_at_298_K_kJ_per_mol": {"ωB97M-V": 182.8, "PBE0-D3(BJ)": 167.0, "r²SCAN-D4": 160.9, "ωB97M(2)": 183.4, "CCSD(T)": 182.4}, "agreement": "The 5 values agree on its sign. They span 23 kJ/mol, or 12% of ωB97M-V's.", "its_parts_kJ_per_mol": {"ωB97M-V electronic energy": 201.3, "spin–orbit shift": -3.4, "PBE0-D3(BJ) zero-point energy": -14.6, "heating to 298 K": -0.5}, "PBE0-D3(BJ)_entropy_at_298_K_J_per_mol_K": 6, "ωB97M-V_Gibbs_energy_at_1_bar_kJ_per_mol": {"298 K": 181, "500 K": 180, "700 K": 179}, "D3(BJ)_dispersion's_part_of_PBE0's_value_kJ_per_mol": 1.4}, "saddle_in_PBE0-D3(BJ)": {"imaginary_wavenumber_cm⁻¹": 464, "breaking": [{"bond": "C–H", "length_Å": 1.307, "order": 0.51}, {"bond": "Te–O", "length_Å": 2.179, "order": 0.36}], "forming": [{"bond": "Te–H", "length_Å": 1.877, "order": 0.31}], "moving_hydrogen's_intrinsic_charge_e": 0.0, "centre's_intrinsic_charge_e": 0.86, "atoms_Å": "Te 0.000 0.000 0.000; C -1.291 0.883 -3.094; C -1.470 -0.146 -2.003; C -2.015 -1.480 -2.455; O -1.979 0.315 -0.856; H -0.716 0.502 -3.939; H -2.294 1.148 -3.445; H -0.819 1.779 -2.697; H -0.222 -0.476 -1.802; H -2.018 -2.186 -1.627; H -1.464 -1.895 -3.300; H -3.051 -1.308 -2.763; C 2.649 -2.312 1.059; C 2.231 -1.945 -0.351; C 3.339 -2.170 -1.358; O 1.864 -0.573 -0.402; H 1.823 -2.157 1.756; H 2.951 -3.360 1.117; H 3.489 -1.689 1.374; H 1.365 -2.561 -0.632; H 3.644 -3.219 -1.371; H 4.208 -1.560 -1.104; H 3.009 -1.892 -2.360"}}, "rates": {"method": "Transition-state theory for this one path, with no tunnelling or recrossing. It's capped where the step or its reverse would outrun the collisions of hard spheres 5 Å across. It's the forward rate alone, in the high-pressure limit, so a small molecule at a reactor's pressure can be far slower, and a surface far faster. The rates aren't checked against measurements, and an error of 10 kJ/mol changes one 8-fold at 300 °C. The methods share their entropies, whose error can be tenfold too, and isn't in the spread.", "200 °C": {"log10_of_the_rate_per_s": {"ωB97M-V": -6.9, "PBE0-D3(BJ)": -5.2, "r²SCAN-D4": -4.5, "ωB97M(2)": -7.0, "CCSD(T)": -6.9}, "spread_across_methods_in_powers_of_ten": 2.5, "in_ωB97M-V": {"set_by": "the saddle", "ΔH_kJ_per_mol": 182, "log10_of_the_prefactor_of_exp(−ΔH/RT)_per_s": 13.2}}, "300 °C": {"log10_of_the_rate_per_s": {"ωB97M-V": -3.3, "PBE0-D3(BJ)": -1.9, "r²SCAN-D4": -1.3, "ωB97M(2)": -3.4, "CCSD(T)": -3.3}, "spread_across_methods_in_powers_of_ten": 2.1, "in_ωB97M-V": {"set_by": "the saddle", "ΔH_kJ_per_mol": 182, "log10_of_the_prefactor_of_exp(−ΔH/RT)_per_s": 13.3}}, "400 °C": {"log10_of_the_rate_per_s": {"ωB97M-V": -0.8, "PBE0-D3(BJ)": 0.5, "r²SCAN-D4": 0.9, "ωB97M(2)": -0.8, "CCSD(T)": -0.7}, "spread_across_methods_in_powers_of_ten": 1.8, "in_ωB97M-V": {"set_by": "the saddle", "ΔH_kJ_per_mol": 182, "log10_of_the_prefactor_of_exp(−ΔH/RT)_per_s": 13.3}}}, "species": [{"species": "Te(OiPr)2", "name": "diisopropoxotellurium", "formula": "C6H14O2Te", "spin": "singlet", "starts_relaxed": {"by the learned potential": 32, "by DFT, until clearly higher": 3}, "in_PBE0-D3(BJ)": {"bonds_to_the_centre": [{"ligand": "OiPr", "count": 2, "distances_Å": {"Te–O": 1.943}, "bond_order": 0.82, "relaxed_force_constant_N_per_m": 323, "ligand's_intrinsic_charge_e": -0.41}], "angles_degrees": {"O–Te–O": [101]}, "centre's_charge_e": {"intrinsic": 0.83, "Bader": 1.12}, "dipole_moment_D": 0.17, "highest_filled_level_eV": -5.97, "orbital_gap_eV": 4.7, "zero_point_energy_kJ_per_mol": 514.9, "entropy_at_298_K_J_per_mol_K": 461, "strongest_harmonic_infrared_bands_[cm⁻¹,km/mol]": [[855, 78], [968, 136], [1140, 177], [3131, 88], [3137, 66]], "atoms_Å": "Te 0.000 0.000 0.000; C -1.264 0.317 -3.295; C -0.288 1.259 -2.622; C -0.338 2.656 -3.199; O -0.590 1.386 -1.226; H -2.284 0.694 -3.189; H -1.035 0.228 -4.359; H -1.219 -0.676 -2.847; H 0.728 0.857 -2.727; H -1.339 3.077 -3.081; H 0.372 3.309 -2.691; H -0.095 2.636 -4.263; C -3.266 -2.517 0.631; C -2.634 -1.146 0.539; C -3.539 -0.133 -0.129; O -1.421 -1.309 -0.207; H -4.191 -2.471 1.209; H -2.589 -3.223 1.113; H -3.501 -2.891 -0.367; H -2.383 -0.793 1.548; H -4.465 -0.018 0.438; H -3.051 0.840 -0.196; H -3.789 -0.462 -1.139"}}, {"species": "TeH(OiPr)", "name": "hydrido(isopropoxo)tellurium", "formula": "C3H8OTe", "spin": "singlet", "starts_relaxed": {"by the learned potential": 32, "by DFT, until clearly higher": 3}, "in_PBE0-D3(BJ)": {"bonds_to_the_centre": [{"ligand": "H", "count": 1, "distances_Å": {"Te–H": 1.668}, "bond_order": 0.96, "relaxed_force_constant_N_per_m": 259, "ligand's_intrinsic_charge_e": -0.04}, {"ligand": "OiPr", "count": 1, "distances_Å": {"Te–O": 1.954}, "bond_order": 0.83, "relaxed_force_constant_N_per_m": 318, "ligand's_intrinsic_charge_e": -0.41}], "angles_degrees": {"H–Te–O": [97]}, "centre's_charge_e": {"intrinsic": 0.45, "Bader": 0.78}, "dipole_moment_D": 1.24, "highest_filled_level_eV": -6.3, "orbital_gap_eV": 4.7, "zero_point_energy_kJ_per_mol": 274.2, "entropy_at_298_K_J_per_mol_K": 363, "strongest_harmonic_infrared_bands_[cm⁻¹,km/mol]": [[645, 28], [970, 63], [1144, 90], [2101, 62], [3136, 54]], "atoms_Å": "Te 0.000 0.000 0.000; H -0.800 -0.940 -1.123; C 2.198 -2.222 -1.581; C 2.626 -1.020 -0.768; C 3.980 -0.492 -1.188; O 1.712 0.067 -0.939; H 2.912 -3.040 -1.462; H 2.143 -1.960 -2.640; H 1.220 -2.585 -1.260; H 2.658 -1.297 0.294; H 3.960 -0.196 -2.239; H 4.744 -1.260 -1.060; H 4.255 0.378 -0.591"}}, {"species": "Me2CO", "name": "acetone", "formula": "C3H6O", "smiles": "CC(C)=O", "spin": "singlet"}], "run_times": ["search over shapes, conformers and spins, with the learned potential OrbMol-v2, 3 runs (10 to 23 atoms): 17 to 147 s each on 4 vCPUs (AMD EPYC, Intel Xeon).", "PBE0-D3(BJ) relaxations and vibrations, in the DFT code (23 atoms): 471 s on 8 vCPUs (AMD EPYC).", "single points in four functionals, with PBE0's charges and bond orders, in the DFT code, 2 runs (23 atoms): 310 to 330 s each on 8 vCPUs (AMD EPYC).", "PBE0-D3(BJ) relaxations and vibrations, in the DFT code, 2 runs (10 to 13 atoms): 15 to 195 s each on 4 vCPUs (AMD EPYC).", "single points in four functionals, with PBE0's charges and bond orders, in the DFT code, 2 runs (10 to 13 atoms): 29 to 211 s each on 4 vCPUs (AMD EPYC).", "PBE0 single points without and with spin–orbit coupling, in the DFT code, 2 runs (23 atoms): 30 to 33 s each on 8 vCPUs (AMD EPYC).", "CCSD(T) in a triple-zeta basis, and MP2 in a quadruple-zeta one, in the DFT code, 2 runs (23 atoms): 23 to 27 s each on one H200.", "PBE0 single points without and with spin–orbit coupling, in the DFT code, 2 runs (10 to 13 atoms): 5 to 10 s each on 4 vCPUs (AMD EPYC).", "CCSD(T) in a triple-zeta basis, and MP2 in a quadruple-zeta one, in the DFT code (13 atoms): 72 s on 16 vCPUs (AMD EPYC).", "CCSD(T) in a triple-zeta basis, and MP2 in a quadruple-zeta one, in the DFT code (10 atoms): 11 s on 8 vCPUs (AMD EPYC).", "search for the saddle point, with the learned potential OrbMol-v2 (23 atoms): 790 s on 4 vCPUs (AMD EPYC).", "PBE0-D3(BJ) saddle search and vibrations, in the DFT code (23 atoms): 276 s on 8 vCPUs (AMD EPYC)."]}